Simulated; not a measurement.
{"series": "The residual resistivity of W (bcc) with O between the sites", "what_changes": "their number", "about": "These values are gathered from the members' own records, and the series may have further members that aren't given here. A pair of members is compared in the methods that have both. The methods disagree on it if two put it in opposite orders, each by more than any stated margin, and it's otherwise too close to tell if one is within that margin. Signs are counted likewise. A percentage is null where the mean size is within the margin. Agreement between methods doesn't show that they're right.", "quantities": [{"quantity": "the residual resistivity, in µΩ·cm", "methods_and_checks": ["The Kubo–Greenwood formula on plane-wave DFT in VASP, with our own extrapolation from an added scattering rate η to none, in three random supercells of about 200 sites, with their atoms at rest after relaxations by a learned potential and then PBEsol. That potential alone chose the place between the sites. The cells' scatter leaves a value unsure by several per cent or more, in all the methods alike, so close members' order is unsure. We didn't calculate whether a crystal would hold so much disorder. We compared about 680 of our results with about 3 defects for each 100 sites, in PBEsol, with the dilute limit by another method and program, which they needn't match exactly. In hosts with ample carriers, about 530 defects with no spin gave a median of 0.99 times that limit, with four fifths between 0.78 and 1.22 times, and all between 0.3 and 2.5. Another 70 weak scatterers, whose limit is under 5 µΩ·cm, gave 0.8 to 2.3 times, and 34 that were run with spin 0.2 to 1.9. In semimetals and other hosts with few carriers, 46 gave 0.1 to 3.3 times. That leaves out the cases that we call unresolved and ten whose guests lay in another place, and no larger amount was compared. The functionals share these errors, so their spread is no bound on them. This method narrowly passed its lab check on crystals. r²SCAN (or PBEsol, for three with moments) was off by a factor of 1.32 on average, where our limit for passing is 1.35, against the measured residual resistivities of 21 crystals with 2 to 26% of vacancies or solutes. It gave 0.6 to 1.3 times the measured value, but 3.5 times for one nitride whose perfect crystal is unstable. It put in the right order all ten pairs that differ only in amount, and whose measured values differ by over 20%. None had interstitials or exchanged atoms, and none was of NiAl, TiN, Ru, Mo, Rh or Ir."], "members": [{"member": "3.0 for each 100 of all its sites", "note": "Spin–orbit coupling, which these values lack, raised the resistivity of a lone defect of their sort by 22% in our other runs.", "r²SCAN": 24.1, "PBEsol": 22.7, "LDA": 21.7}, {"member": "6.0 for each 100 of all its sites", "note": "Spin–orbit coupling, which these values lack, raised the resistivity of a lone defect of their sort by 22% in our other runs.", "r²SCAN": 54.2, "PBEsol": 49.6, "LDA": 46.8}, {"member": "12.0 for each 100 of all its sites", "note": "Spin–orbit coupling, which these values lack, raised the resistivity of a lone defect of their sort by 22% in our other runs. A relaxation stopped early, with forces of up to 0.60 eV/Å and pressures of up to 0.1 GPa.", "r²SCAN": 96.5, "PBEsol": 90.6, "LDA": 87.9}], "agreement": {"margin": 2.0, "all methods": {"on_each_member's_sign": {"agree": 3, "disagree": 0}, "on_each_pair's_order": {"agree": 3, "disagree": 0}}, "PBEsol against r²SCAN": {"on_each_member's_sign": {"agree": 3, "disagree": 0}, "on_each_pair's_order": {"agree": 3, "disagree": 0}, "mean_difference": -3.97, "mean_absolute_difference_as_percent_of_the_mean_size": 6.8, "mean_absolute_difference_in_changes_between_members_as_percent_of_their_mean_size": 6.2}, "LDA against r²SCAN": {"on_each_member's_sign": {"agree": 3, "disagree": 0}, "on_each_pair's_order": {"agree": 3, "disagree": 0}, "mean_difference": -6.13, "mean_absolute_difference_as_percent_of_the_mean_size": 10.5, "mean_absolute_difference_in_changes_between_members_as_percent_of_their_mean_size": 8.6}}}]}